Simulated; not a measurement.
{"formula": "Ca2SiS4", "space_group": "Pnma", "property": "elastic stiffness", "method": {"name": "r²SCAN, from the stresses under strains of about 1% with the atoms relaxed, at 0 K", "program": "dft", "known_error": "In our tests of r²SCAN on semiconductors and insulators without moments, the bulk modulus was typically 6% from the measured one (167 crystals), and the shear modulus 4%, mostly too high (57)."}, "notes": ["The constants are the independent ones, in Voigt's notation, with x along a and y in the plane of a and b.", "The first three moduli are a polycrystal's, as Hill's means of Reuss's and Voigt's bounds, and they give the sound speeds and the Debye temperature. The hydrostatic bulk modulus is a single crystal's, in the limit of zero pressure. The minimum conductivity is Cahill's estimate of what vibrations alone would carry in the same solid fully disordered, at high temperature, and isn't the crystal's.", "An elastically stable crystal can still have unstable vibrations.", "The remaining notes are on the crystal's structure and ground state.", "The gap in r²SCAN is typically 20 to 30% too narrow, by our tests."], "caution": "The crystal's structure or ground state is in some doubt; see the notes after the results.", "structure": {"cell": {"a": 13.585, "b": 8.19, "c": 6.218}, "sites": [["Ca", "4a", 0, 0, 0], ["Ca", "4c", 0.227, 0.25, 0.4828], ["Si", "4c", 0.4067, 0.25, 0.9055], ["S", "4c", 0.0532, 0.25, 0.7223], ["S", "4c", 0.4074, 0.25, 0.2455], ["S", "8d", 0.167, 0.5438, 0.2688]], "relaxed_in": "r²SCAN", "starting_structure": "a calculated one from the Materials Project"}, "values": {"bulk_modulus_GPa": 46.0, "shear_modulus_GPa": 20.9, "young_modulus_GPa": 54.5, "poisson_ratio": 0.3, "elastically_stable": true, "elastic_constants_GPa": {"C11": 56.5, "C12": 35.3, "C13": 31.2, "C22": 70.0, "C23": 34.4, "C33": 93.3, "C44": 25.6, "C55": 24.3, "C66": 18.5}, "density_g_per_cm3": 2.27, "hydrostatic_bulk_modulus_GPa": 45.1, "bulk_modulus_bounds_GPa": [45.1, 46.8], "shear_modulus_bounds_GPa": [20.2, 21.6], "universal_anisotropy_index": 0.38, "bulk_over_shear_modulus": 2.2, "young_moduli_along_x_y_z_GPa": [36.2, 45.0, 71.4], "linear_compressibilities_along_x_y_z_per_TPa": [11.2, 6.38, 4.64], "longitudinal_sound_speed_km_per_s": 5.7, "transverse_sound_speed_km_per_s": 3.04, "mean_sound_speed_km_per_s": 3.39, "debye_temperature_K": 347, "minimum_lattice_thermal_conductivity_W_per_m_K": 0.77}, "ground_state": {"method": "r²SCAN", "program": "dft", "energy_above_hull_meV_per_atom": 0, "magnetic_order": "none"}, "notes_on_the_results": {"notes": ["The remaining notes are on the crystal's structure and ground state.", "Learned potentials relaxed some other structures of this formula and put them higher, and DFT didn't calculate them, so one may still be lower."]}, "run_times": {"this_property": ["r²SCAN relaxation in a fixed cell for the elastic constants, 7 runs (28 atoms, 36 k-points): from 13 s (3 steps) to 29 s (5 steps) on 16 vCPUs (AMD EPYC), summing to 2.7 min."]}}